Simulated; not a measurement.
{"formula": "Tl2BeBr4", "space_group": "P2_1/m", "property": "spin–orbit splittings at the band edges", "method": {"name": "r²SCAN with spin–orbit coupling", "program": "dft", "known_error": "In our tests on 11 semiconductors with no atom heavier than tellurium, r²SCAN's split-off energies were typically 5% under the measured ones (in Carrier and Wei, arXiv:cond-mat/0403409), while its gaps are usually too narrow, and its spin splittings have had only one test against measurement (Sakano et al., arXiv:1205.3005)."}, "notes": ["The bands, and so the gap, were made self-consistent with spin–orbit coupling, with no atom moved.", "The crystal has an inversion, which with time reversal keeps every level twofold, so no band's spins are split.", "Coordinates of k are in the reciprocal axes of the conventional cell.", "The remaining notes are on the crystal's structure and ground state.", "Without spin–orbit coupling, the gap in r²SCAN+rVV10 of a halide of Tl or Pb is typically about 10% too narrow.", "With spin–orbit coupling a gap in r²SCAN+rVV10 is usually too narrow, so it needn't be nearer the real one than the gap without."], "structure": {"cell": {"a": 6.712, "b": 7.054, "c": 9.334, "beta": 109.79}, "sites": [["Tl", "2e", 0.198, 0.25, 0.0308], ["Tl", "2e", 0.3166, 0.25, 0.5953], ["Be", "2e", 0.8187, 0.25, 0.2253], ["Br", "2e", 0.591, 0.25, 0.3455], ["Br", "2e", 0.6592, 0.25, 0.9749], ["Br", "4f", 0.0247, 0.0027, 0.2901]], "relaxed_in": "r²SCAN+rVV10", "starting_structure": "a guess, made by putting other elements into another crystal's structure, and relaxing or resizing it with learned potentials"}, "values": {"r²SCAN_gap_without_the_coupling_eV": 3.71, "r²SCAN_gap_with_the_coupling_eV": 3.37, "valence_top_at": "near k = (0.46, 0, 0.12)", "conduction_bottom_at": "near k = (0.5, 0.33, 0)", "valence_spin_splitting_meV": 0, "valence_spin_splitting_coefficient_α_eV_Å": 0, "conduction_spin_splitting_meV": 0, "conduction_spin_splitting_coefficient_α_eV_Å": 0}, "ground_state": {"method": "r²SCAN+rVV10", "program": "dft", "energy_above_hull_meV_per_atom": 0, "magnetic_order": "none"}, "notes_on_the_results": {"notes": ["Without the coupling, neither edge is a threefold level that lies clear of the other bands, so no split-off energy is given.", "The remaining notes are on the crystal's structure and ground state.", "An estimate puts this formula's other structure higher. It rests on a stored DFT result in the DFT code's r²SCAN, shifted by a fit to the scale of the DFT code's r²SCAN+rVV10. Only the shift depends on a structure that a learned potential relaxed."]}, "run_times": {"this_property": ["r²SCAN single point, 2 runs (14 atoms): 8 s (24 k-points) and 21 s (96 k-points) on 4 vCPUs (Intel Xeon).", "r²SCAN single point with band energies, 2 runs (14 atoms, 24 k-points): 9 s (bands at 36 k-points) and 27 s (bands at 86 k-points) on 16 vCPUs (Intel Xeon).", "r²SCAN single point with band energies (14 atoms, 24 k-points, bands at 10 k-points): 19 s on 4 vCPUs (Intel Xeon).", "r²SCAN+SOC single point with band energies (14 atoms, 24 k-points, with a search for the band edges over many further k-points): 24 s on 16 vCPUs (Intel Xeon).", "Together these used 19 vCPU-minutes."]}}